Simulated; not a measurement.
{"formula": "CsHIF", "space_group": "Cm", "property": "relaxed structure and formation energy", "method": {"name": "r²SCAN+rVV10", "program": "dft"}, "notes": ["A learned potential took the relaxation's first steps, and DFT finished it. No distortion of lower symmetry was looked for, except any that an order of spins or orbitals brings, so the crystal may be unstable against one.", "The values with spin–orbit coupling rest on a further run, with no atom moved. All the others leave it out.", "The hull is built from a list of measured and predicted phases of these elements, in the same method. Most of those were relaxed by a learned potential and then loosely by DFT, which in a few left the potential's cell as it was.", "The formation energy leaves out zero-point energy, which matters with so much hydrogen.", "The formation energy is relative to bcc Cs, H₂ molecules, solid I₂ and F₂ molecules.", "Our list of phases has no other structure of this formula, so none was compared.", "The gap of a halide in r²SCAN+rVV10 is typically 25 to 35% too narrow, by our tests.", "With spin–orbit coupling a gap in r²SCAN+rVV10 is usually too narrow, so it needn't be nearer the real one than the gap without."], "values": {"formation_energy_eV_per_atom": -1.735, "energy_above_hull_meV_per_atom": 5, "cohesive_energy_eV_per_atom": 3.1, "band_gap_eV": 4.75, "gap_is_direct": true, "least_direct_gap_eV": 4.75, "density_g_per_cm3": 3.87, "volume_Å3_per_atom": 30.02, "magnetic_order": "none", "formation_energy_with_spin_orbit_eV_per_atom": -1.728, "band_gap_with_spin_orbit_eV": 4.49, "least_direct_gap_with_spin_orbit_eV": 4.49, "dimensions_of_bonding": 3, "is_polar": true, "nearest_neighbours_Å": {"H–F": 0.97, "H–I": 2.27, "Cs–F": 2.99}, "neighbours": {"Cs": "3 F (1 at 2.99 and 2 at 3.15 Å) and 6 I at 3.85 to 4.04 Å", "H": "1 F at 0.97 Å, facing 1 I at 2.27 Å (F–H···I 165°)", "I": "1 H at 2.27 Å (bonded to another atom) and 6 Cs at 3.85 to 4.04 Å", "F": "1 H at 0.97 Å and 3 Cs (1 at 2.99 and 2 at 3.15 Å)"}, "lowest_mixture_of_other_formulas": [{"formula": "CsI", "space_group": "Pm-3m", "share_of_atoms": 0.5, "formation_energy_eV_per_atom": -1.802, "structure_is_from": "the Materials Project"}, {"formula": "HF", "space_group": "Cmc2_1", "share_of_atoms": 0.5, "formation_energy_eV_per_atom": -1.678, "structure_is_from": "our own calculations"}], "energy_above_that_mixture_meV_per_atom": 5}, "structure": {"cell": {"a": 8.419, "b": 5.62, "c": 5.076, "beta": 90.26}, "sites": [["Cs", "2a", 0, 0, 0], ["H", "2a", 0.4226, 0, 0.2653], ["I", "2a", 0.6445, 0, 0.5206], ["F", "2a", 0.3477, 0, 0.1202]], "relaxed_in": "r²SCAN+rVV10", "before_relaxation": {"source": "a calculated one from the Alexandria database", "space_group": "Cm", "cell": {"a": 8.695, "b": 5.776, "c": 5.292, "beta": 92.89}, "sites": [["Cs", "2a", 0, 0, 0], ["H", "2a", 0.4262, 0, 0.27], ["I", "2a", 0.6356, 0, 0.5295], ["F", "2a", 0.3479, 0, 0.1269]]}}, "notes_on_the_results": {"notes": ["No moments survive from a start with parallel spins.", "The band gap is direct, at Γ."], "on_the_method": {"known_error": "On compounds with a large volume per atom in our tests, it missed measured formation enthalpies by 0.06 eV per atom and volumes by 1.7% on average. Its competing phases and elements may have used any of our builds. Put on one zero, their energies agreed within 0.13 meV per atom in nine of ten, but about one magnetic run in fifty ended in another state."}}, "run_times": {"relaxation_and_ground_state": ["The learned potential PET-MAD, first guess at the structure, which DFT may not use (4 atoms): 9 s on 4 vCPUs (AMD EPYC).", "r²SCAN+rVV10 single point, 3 runs (4 atoms): from 5 s (50 k-points) to 17 s (360 k-points) on 4 vCPUs (Intel Xeon), summing to 32 s.", "r²SCAN+rVV10 relaxation (4 atoms, 72 k-points, 6 steps): 16 s on 4 vCPUs (Intel Xeon).", "r²SCAN+rVV10 single point with band energies, 2 runs (4 atoms, 72 k-points): 10 s (bands at 5 k-points) and 16 s (bands at 149 k-points) on 4 vCPUs (Intel Xeon).", "r²SCAN+rVV10+SOC single point with band energies (4 atoms, 50 k-points, bands at 9 k-points): 11 s on 4 vCPUs (Intel Xeon).", "r²SCAN+rVV10+SOC single point with band energies (4 atoms, 50 k-points, with a search for the band edges over many further k-points): 6 s on 16 vCPUs (Intel Xeon).", "Together these used 7.9 vCPU-minutes."]}}